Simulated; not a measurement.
{"formula": "Y6CO2N2", "space_group": "C2/m", "property": "plasma frequency and Fermi velocity", "method": {"name": "r²SCAN", "program": "The DFT code and BoltzTraP2 26.3.1", "known_error": "In our tests on 28 metals, its plasma frequencies missed the measured ones by 13% in the median and were mostly too high, most of all in the magnets Fe and FeSn, at 1.7 and 2.6 times the measured."}, "notes": ["BoltzTraP2 interpolated the bands from 904 irreducible k-points. The sums over the Fermi surface are at 300 K, without spin–orbit coupling. The plasma frequency is Drude's, unscreened. All electrons are taken to have one mean free path λ, which isn't calculated. Correlations that make electrons heavier are left out."], "structure": {"cell": {"a": 6.027, "b": 10.455, "c": 6.036, "beta": 109.6}, "sites": [["Y", "4i", 0.2377, 0, 0.7536], ["Y", "8j", 0.2389, 0.1723, 0.2504], ["C", "2a", 0, 0, 0], ["O", "4g", 0, 0.3307, 0], ["N", "4h", 0, 0.1658, 0.5]], "relaxed_in": "r²SCAN", "starting_structure": "a calculated one from the Alexandria database"}, "values": {"plasma_frequency_eV": 3.28, "rms_fermi_velocity_1e5_m_per_s": 5.21, "resistivity_times_mean_free_path_1e-16_ohm_m2": 24.4, "lowest_plasma_frequency_eV": 2.77, "highest_plasma_frequency_eV": 3.6, "resistivity_times_mean_free_path_along_best_axis_1e-16_ohm_m2": 19.7, "resistivity_times_mean_free_path_along_worst_axis_1e-16_ohm_m2": 32.9}, "ground_state": {"method": "r²SCAN", "program": "dft", "energy_above_hull_meV_per_atom": 44, "magnetic_order": "none"}, "notes_on_the_results": {"notes": ["The plasma frequency is 3.60 eV along b, 3.43 at 12° from [10−1] and 2.77 at 12° from [101], with a root mean square of 3.28. On their own k-mesh, these sums have 0.25 states per eV and atom at the Fermi level.", "The resistivity times λ is 19.7 × 10⁻¹⁶ Ω m² along b, 23.9 at 19° from a and 32.9 at 19° from the normal to the ab plane, with a harmonic mean of 24.4."]}, "run_times": {"this_property": ["r²SCAN single point with band energies, 5 runs (11 atoms, 294 k-points): from 12 s (bands at 150 k-points) to 19 s (bands at 320 k-points) on 16 vCPUs (AMD EPYC), summing to 76 s.", "BoltzTraP2, band interpolation and Boltzmann transport, 3 runs (11 atoms, 3 bands): from 4 s (150 irreducible k-points) to 6 s (904 irreducible k-points) on 4 vCPUs (AMD EPYC), summing to 14 s.", "Together these used 21 vCPU-minutes."]}}